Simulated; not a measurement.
{"formula": "NiPtSb4", "space_group": "P2/m", "property": "optical response and colour of a metal", "method": {"name": "r²SCAN", "program": "dft", "known_error": "In our tests on 21 metals, its reflectance near 633 nm missed the measured one by 4 percentage points in the median, but by 19 to 28 in copper, TiN and AuAl₂, and in an earlier test by 38 in VN."}, "notes": ["The spectrum is that of independent particles, without local fields or spin–orbit coupling. The free electrons' damping isn't calculated, but taken as 0.1 eV. The transitions between bands are smeared by 0.1 eV, and their lifetimes, which would smooth peaks and dips, are left out.", "A reflectance is a flat surface's at normal incidence, and the colour is that of its mirror reflection in daylight. They and ε are means over polarisations. The film is free-standing and has that mean ε, and the sunlight is AM1.5G. The sphere is far smaller than the wavelength, and a value for a range is a mean over photon energy.", "The lowest plasmon is taken as the first energy at which ε₁ rises through zero with an ε₂ under 2, or under 5 if that zero is sharp. The strongest peak of energy loss can lie far higher. Over 8 eV ε₁ often grazes zero, so the plasmon can be many eV wide, and another zero could have counted. Its energy hasn't been tested against measurement."], "caution": "The crystal's structure or ground state is in some doubt; see the notes after the results.", "structure": {"cell": {"a": 5.286, "b": 3.986, "c": 6.414, "beta": 90.61}, "sites": [["Ni", "1a", 0, 0, 0], ["Pt", "1h", 0.5, 0.5, 0.5], ["Sb", "2m", 0.2061, 0, 0.3572], ["Sb", "2n", 0.2744, 0.5, 0.8722]], "relaxed_in": "r²SCAN", "starting_structure": "a guess, made by putting other elements into another crystal's structure, and relaxing or resizing it with learned potentials"}, "values": {"unscreened_plasma_energy_of_free_electrons_eV": 3.92, "least_unscreened_plasma_energy_over_polarisations_eV": 3.36, "polarisation_of_plasmon_and_onset": "in the direction in which the crystal conducts best", "lowest_plasmon_eV": 17.02, "interband_onset_eV": null, "reflectance_percent": {"450 nm": 63, "550 nm": 59, "633 nm": 58, "650 nm": 58}, "permittivity_at_633_nm": {"ε1": 11, "ε2": 34}, "interband_ε2": {"0.5 eV": 33, "0.75 eV": 16, "1 eV": 19, "1.25 eV": 23, "1.5 eV": 25, "2 eV": 34, "3 eV": 19, "5 eV": 7.3}, "colour_CIELAB": {"L*": 81, "a*": 1, "b*": -3, "C*": 3}, "sunlight_absorbed_by_an_opaque_piece_percent": 43, "daylight_through_a_10_nm_film_percent": 13, "width_of_hyperbolic_range_eV": 0.0, "absorption_of_a_small_sphere_in_water_um2_per_um3": {"400 to 700 nm": 9.1, "700 to 1350 nm": 3.5}, "mean_interband_ε2_from_800_to_2500_nm": 21}, "ground_state": {"method": "r²SCAN", "program": "dft", "energy_above_hull_meV_per_atom": 11, "magnetic_order": "none"}, "notes_on_the_results": {"notes": ["The free electrons' plasma energy is 3.92 eV (4.4 along b, 3.9 at 37° from c and 3.4 at 38° from a). The plasmon is given for light polarised in the direction in which the crystal conducts best. That polarisation's ε₁ first rises through zero at 0.87 eV, but with an ε₂ of 17 that is too damped to count as a plasmon. The lowest zero that is sharp, or has little loss, is the plasmon at 17.02 eV.", "Up to 8 eV, the mean ε₂ of the transitions between bands has a local peak of 34 at 2.0 eV. For light polarised in the direction in which the crystal conducts best, the ε₂ of the transitions between bands is already over 1 at 0.3 eV, the lowest energy that is looked at, so no onset is given. A clear window, in which it stays under 1 just above the plasmon, is looked for only where the plasmon lies under 5 eV.", "At 633 nm, depending on the polarisation, the reflectance runs from 56 to 61%, a contrast of 5 points.", "The absorption of a small sphere of it in water has no strong, clear peak between 0.5 and 5 eV, but rises to 74 μm² per μm³ by 5 eV. The sphere's plasmon needs ε₁ near −3.5 and a small ε₂.", "From 2.25 eV to 2.61 eV, ε₁ is negative for one polarisation and positive for another, and that is the widest of several such stretches. But to count as hyperbolic it has to be larger in size than ε₂ in both, and no such range is 0.05 eV wide. Within that stretch it comes nearest at 2.50 eV, where ε is −2.2 + 34i at 36° from c and 1.8 + 31i at 35° from a.", "The remaining notes are on the crystal's structure and ground state.", "Learned potentials relaxed some other structures of this formula and put them higher, and DFT didn't calculate them, so one may still be lower."]}, "run_times": {"this_property": ["r²SCAN single point with independent-particle optics (6 atoms, 420 k-points, 210-point k-mesh for the optics, 99 bands, k·p interpolation between the k-points): 55 s on 4 vCPUs (AMD EPYC)."]}}